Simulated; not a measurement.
{"formula": "NiTa4S8", "space_group": "P6_3/mmc", "property": "electric field gradients and quadrupole couplings", "method": {"name": "r²SCAN", "program": "our DFT code", "known_error": "In our tests on 74 crystals, none a known magnet or with a U, 83 quadrupole couplings lay typically 10% from the measured ones, but small ones can be far off, and in four salts with nearly degenerate d orbitals Fe's Mössbauer splittings were mostly 1.6 to 3 times too large."}, "notes": ["The gradients are for atoms at rest. Vzz is the tensor's principal value of largest size. A coupling is the size of eQVzz/h, for the isotope's tabulated quadrupole moment Q (Stone, IAEA, INDC(NDS)-0833, 2021). A site's number counts its element's sites in the structure's order.", "Spin–orbit coupling is left out, which can move the gradients at and beside Ta. In our tests it moved some heavy elements' by next to nothing, and Bi's in Bi₂Se₃ by over half.", "The gradient at Ni is less sure than the known error says. In our repeats of gradients over 0.3 × 10²¹ V/m² that passed our other checks, our DFT code's and VASP's sizes differed by over a quarter at 17 of 48 sites of Ni and 12 of 44 of Ir, against 4% of all others.", "The gradients are those of the magnetic state, whose order, uneven filling of the orbitals or slight distortion can give a site a gradient or an asymmetry that the structure's symmetry forbids. Where it makes a site's atoms differ, the largest is given. An NQR line leaves out the hyperfine field of that order, which would split it.", "The remaining notes are on the crystal's structure and ground state.", "Without a U, r²SCAN can turn an insulating sulfide or selenide with moments into a metal, as r²SCAN did GaV₄S₈ in our tests, though most such metals had no gap in HSE06 either.", "r²SCAN can give a metal moments that are too large, or that the real one lacks, and can choose the wrong order."], "caution": "Some of these results are doubtful; see the notes after them.", "structure": {"cell": {"a": 6.658, "c": 12.035}, "sites": [["Ni", "2a", 0, 0, 0], ["Ta", "2b", 0, 0, 0.25], ["Ta", "6h", 0.4929, 0.9858, 0.25], ["S", "4f", "1/3", "2/3", 0.117], ["S", "12k", 0.1672, 0.3344, 0.6216]], "relaxed_in": "r²SCAN", "starting_structure": "a guess, made by putting other elements into another crystal's structure, and relaxing or resizing it with learned potentials"}, "values": {"sites": {"Ni": {"Vzz_1e21_V_per_m2": -0.14, "asymmetry": 0.0, "isotope": "61Ni", "quadrupole_coupling_size_MHz": 0.566, "highest_NQR_line_MHz": 0.283}, "Ta1": {"Vzz_1e21_V_per_m2": -6.16, "asymmetry": 0.0, "isotope": "181Ta", "quadrupole_coupling_size_MHz": 472, "highest_NQR_line_MHz": 101}, "Ta2": {"Vzz_1e21_V_per_m2": -9.28, "asymmetry": 0.19, "isotope": "181Ta", "quadrupole_coupling_size_MHz": 711, "highest_NQR_line_MHz": 152}, "S1": {"Vzz_1e21_V_per_m2": -2.12, "asymmetry": 0.0, "Vzz_axis": "along c", "isotope": "33S", "quadrupole_coupling_size_MHz": 3.56, "highest_NQR_line_MHz": 1.78}, "S2": {"Vzz_1e21_V_per_m2": 4.25, "asymmetry": 0.66, "Vzz_axis": "towards a neighbouring Ni", "isotope": "33S", "quadrupole_coupling_size_MHz": 7.13, "highest_NQR_line_MHz": 3.81}}}, "ground_state": {"method": "r²SCAN", "program": "our DFT code", "energy_above_hull_meV_per_atom": 0, "magnetic_order": "ferromagnetic"}, "notes_on_the_results": {"notes": ["By Löwdin's projections, S1's p orbital along the axis of Vzz holds 1.53 electrons, and the two across it 1.45 each on average; S2's p orbital along the axis of Vzz holds 1.48 electrons, and the two across it 1.53 each on average. These counts move charge from anions to cations, so they compare only between sites with like neighbours, and to about 0.03 electron. In our tests an imbalance of under 0.2 electron followed the gradient poorly.", "At Ni, Ta1 and Ta2, a coarser mesh of k-points may change the gradient by up to a quarter, or by 0.04 × 10²¹ V/m² where it is small.", "The remaining notes are on the crystal's structure and ground state.", "Learned potentials relaxed some other structures of this formula and put them higher, and DFT didn't calculate them, so one may still be lower."]}, "run_times": {"this_property": ["Our DFT code, r²SCAN single point with electric field gradients, 2 runs (26 atoms, spin-polarised): 47 s (196 k-points) and 62 s (320 k-points) on 16 vCPUs (Intel Xeon).", "Our DFT code, r²SCAN single point (26 atoms, 256 k-points, spin-polarised): 58 s on 16 vCPUs (AMD EPYC).", "Together these used 45 vCPU-minutes."]}}